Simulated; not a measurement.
{"formula": "C8H8Cl2O4S", "space_group": "P-1", "property": "orbital make-up of the electronic states", "method": {"name": "r²SCAN+rVV10, with Löwdin's projections of the states", "program": "our DFT code", "known_error": "In our tests on 61 crystals, our DFT code and VASP agreed within 0.05 eV on a centre and 1 point on a share nine times in ten, but another choice of orbitals often changes a share by 10 to 60% of itself, and typically moves a centre by 0.1 eV, or by 0.3 for an early metal's d and 0.7 for a metal's p."}, "notes": ["Our DFT code projects the states on free atoms' orbitals, made orthogonal by Löwdin's method, and our own script averages over energy, so counts and shares are approximate.", "A shell's centre is the mean energy of the middle 80% of its filled states, over all its element's atoms, and its marks are the means around their 10% and 90% points. Its count includes its share of the bonds, so a formally empty shell has one too.", "Energies are from the valence-band top, and states are counted down to −12 eV. A shell may have gaps between its marks, so its centre is a mean and needn't be a level. Weight in a distant band can pull a mark far out, and the centre too.", "The shares of the highest filled and the lowest empty state are means over any states that are degenerate with them. Those within 0.3 eV can differ, since a flatter band nearby can outweigh that state.", "The rest of the states lies in shells that aren't named, such as most elements' outer s, or in no orbital, as between the atoms.", "The remaining notes are on the crystal's structure and ground state.", "In a crystal of molecules, the gap in r²SCAN+rVV10 was typically 35 to 45% narrower than by G₀W₀ in our tests."], "caution": "Some of these results are doubtful; see the notes after them.", "values": {"filled_shells": {"C 2p": {"electrons_per_atom": 2.5, "centre_eV": -5.43, "lower_mark_eV": -9.2, "upper_mark_eV": -2.3}, "H 1s": {"electrons_per_atom": 0.6, "centre_eV": -5.56, "lower_mark_eV": -10.2, "upper_mark_eV": -1.9}, "O 2p": {"electrons_per_atom": 4.5, "centre_eV": -4.17, "lower_mark_eV": -8.0, "upper_mark_eV": -0.9}, "S 3p": {"electrons_per_atom": 4.0, "centre_eV": -1.87, "lower_mark_eV": -6.4, "upper_mark_eV": 0.0}, "Cl 3p": {"electrons_per_atom": 5.1, "centre_eV": -2.86, "lower_mark_eV": -6.6, "upper_mark_eV": -1.5}}, "shares_within_0.3_eV_of_the_valence_band_top_percent": {"S 3p": 74, "O 2p": 10, "C 2p": 6, "Cl 3p": 4, "H 1s": 3, "the rest": 2}, "shares_within_0.3_eV_of_the_conduction_band_bottom_percent": {"C 2p": 47, "O 2p": 24, "Cl 3p": 13, "H 1s": 5, "S 3p": 3, "the rest": 7}, "shares_of_the_highest_filled_state_percent": {"S 3p": 74, "O 2p": 9, "C 2p": 7, "Cl 3p": 5, "H 1s": 3, "the rest": 2}, "shares_of_the_lowest_empty_state_percent": {"C 2p": 47, "O 2p": 23, "Cl 3p": 14, "H 1s": 5, "S 3p": 4, "the rest": 8}}, "structure": {"cell": {"a": 7.386, "b": 7.548, "c": 9.466, "alpha": 84.02, "beta": 85.15, "gamma": 73.16}, "sites": [["C", "2i", 0.0345, 0.3018, 0.1442], ["C", "2i", 0.0411, 0.1411, 0.2548], ["C", "2i", 0.1053, 0.7931, 0.2268], ["C", "2i", 0.1541, 0.8972, 0.7271], ["C", "2i", 0.1882, 0.9616, 0.2184], ["C", "2i", 0.2778, 0.6716, 0.3077], ["C", "2i", 0.3165, 0.8554, 0.3369], ["C", "2i", 0.4123, 0.8976, 0.8558], ["H", "2i", 0.0679, 0.1838, 0.3565], ["H", "2i", 0.0825, 0.745, 0.1275], ["H", "2i", 0.0991, 0.4441, 0.8997], ["H", "2i", 0.2512, 0.8138, 0.6494], ["H", "2i", 0.2678, 0.9785, 0.1179], ["H", "2i", 0.3941, 0.0472, 0.8517], ["H", "2i", 0.4812, 0.8271, 0.9515], ["H", "2i", 0.4992, 0.842, 0.7621], ["O", "2i", 0.0833, 0.5425, 0.8175], ["O", "2i", 0.1288, 0.286, 0.0305], ["O", "2i", 0.2318, 0.8637, 0.8609], ["O", "2i", 0.3958, 0.8979, 0.4265], ["S", "2i", 0.1056, 0.1412, 0.6559], ["Cl", "2i", 0.2485, 0.5122, 0.4502], ["Cl", "2i", 0.4629, 0.5621, 0.1828]], "relaxed_in": "r²SCAN+rVV10", "starting_structure": "a measured one from the Crystallography Open Database"}, "ground_state": {"method": "r²SCAN+rVV10", "program": "our DFT code", "energy_above_hull_meV_per_atom": 295, "magnetic_order": "none"}, "notes_on_the_results": {"notes": ["What a shell has below the lowest energy that is counted, as in the 2s bands of N, O and F, is left out, so its count can be short. That limit may run through a band here, so the marks and centres of H 1s may depend on it.", "The remaining notes are on the crystal's structure and ground state.", "Its volume ends 9% smaller than in the measured structure from which it began. The calculation leaves out thermal and zero-point expansion."]}, "run_times": {"this_property": ["Our DFT code, r²SCAN+rVV10 single point with density of states (46 atoms, 48 k-points, 384-point k-mesh for the density of states): 2.2 min on 16 vCPUs (Intel Xeon)."]}}